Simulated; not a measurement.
{"formula": "Tl3Sc2VS6", "space_group": "C2/m", "property": "refractive index and optical absorption", "method": {"name": "r²SCAN by independent particles, moved to HSE06's gap, without excitons, local fields, phonons or spin–orbit coupling", "program": "dft", "known_error": "We have no test on magnets, and in our tests on 54 other crystals with direct gaps over 1.2 eV, it missed the refractive index measured below the gap by 3% on average."}, "notes": ["HSE06 can open a false gap in a magnetic chalcogenide, pnictide or intermetallic compound of V, Cr, Fe, Co or Ni that is really a metal, or make a real gap far too wide: in one of our tests three times the measured one.", "The onsets share the error of HSE06's gap. In our tests on 44 magnetic insulators of 3d metals, HSE06 missed the measured gap, mostly an edge of absorption, by 0.7 eV on average, and was usually too wide.", "Coordinates of k are in the reciprocal axes of the conventional cell.", "The remaining notes are on the crystal's structure and ground state.", "r²SCAN can choose the wrong magnetic order, or give one to a crystal that really has none."], "caution": "Some of these results are doubtful; see the notes after them.", "values": {"refractive_index_at_long_wavelengths": 2.83, "electronic_permittivity": 8.01, "refractive_index_at_589_nm": 2.95, "refractive_index_at_589_nm_by_polarisation": {"along b": 2.85, "at 27° from a": 2.87, "at 43° from c": 3.13}, "birefringence_at_long_wavelengths": 0.247, "birefringence_at_589_nm": 0.279, "abbe_number": null, "onset_of_direct_absorption_at_1_per_μm_eV": 1.29, "onset_above_band_gap_eV": 0.26, "onset_of_direct_absorption_at_10_per_μm_eV": 3.19, "direct_absorption_at_589_nm_per_μm": 1.4, "efficiency_of_an_ideal_solar_cell_0.5_μm_thick_by_direct_absorption_percent": 23.0}, "structure": {"cell": {"a": 6.509, "b": 11.149, "c": 7.764, "beta": 106.48}, "sites": [["Tl", "2a", 0, 0, 0], ["Tl", "4g", 0, 0.3296, 0], ["Sc", "4h", 0, 0.1654, 0.5], ["V", "2d", 0, 0.5, 0.5], ["S", "4i", 0.2385, 0, 0.6911], ["S", "8j", 0.2219, 0.3403, 0.6833]], "relaxed_in": "r²SCAN", "starting_structure": "a calculated one from the Alexandria database"}, "ground_state": {"method": "r²SCAN", "program": "dft", "energy_above_hull_meV_per_atom": 33, "magnetic_order": "ferromagnetic"}, "notes_on_the_results": {"notes": ["Every transition is moved up by 0.94 eV, which makes the least direct gap 1.23 eV, as in HSE06. The band gap in HSE06 is 1.03 eV, and without phonons nothing is absorbed between the two.", "The transition across r²SCAN's least direct gap, at the zone-boundary point k = (0, 1, 0.5), is forbidden or nearly so: its Kane energy 2|p|²/m is under 0.01 eV. The first transition at that point whose mean Kane energy is 1 eV or more lies 1.10 eV higher.", "Some polarisation reaches 1 per μm at 1.26 eV, and at 1.95 eV all of them do, a spread of 0.69 eV. The first polarisation lies at 38° from c and the last at 7° from a, 75° apart.", "Up to 8 eV, the mean ε₂, smoothed by 0.1 eV, has peaks of 1.3 at 1.8 eV, 1.7 at 2.5 eV and 15 at 5.1 eV.", "Light of 589 nm lies above the direct gap, so the index there is the real part of a complex one, which we haven't tested and which can change fast with the wavelength. The mean index rises by 0.2226 from 656 to 486 nm, for an Abbe number of 8.8, which doesn't count, since the crystal absorbs at or near those wavelengths.", "Sunlight (AM1.5G) offers 46.6 mA/cm² above the band gap of 1.03 eV, of which a film 500 nm thick on a mirror, with no reflection at its front, absorbs 34.1 by direct transitions. With only the radiative loss of a perfect absorber with that gap, a film's efficiency would be 23.0%. That is as uncertain as the absorption near the edge.", "The shift exceeds the gap that it corrects, so the strength of the absorption near the edge is uncertain. Where that absorption is strong, the index is uncertain too, even at long wavelengths. In a magnet one shift for all transitions is crude, and those within an ion's own shell, which colour many such crystals, are missing. If p, d or f levels of Tl form a band edge, spin–orbit coupling mixes them, which can brighten a weak or forbidden transition, though not one that parity forbids, and can shrink the spread between polarisations.", "The remaining notes are on the crystal's structure and ground state.", "Calculated moments can open a gap as narrow as this crystal's in one that is really a metal, as r²SCAN's do in TaSe₂, though a real gap may also be wider."]}, "run_times": {"this_property": ["HSE06 single point with band energies (12 atoms, 30 k-points, bands at 8 k-points, spin-polarised): 1.7 min on 16 vCPUs (Intel Xeon).", "r²SCAN single point with independent-particle optics (12 atoms, 192 k-points, 122 bands, k·p interpolation between the k-points, spin-polarised): 2.4 min on 16 vCPUs (Intel Xeon).", "r²SCAN single point with independent-particle optics (12 atoms, 192 k-points, 1 k-point for the optics, 31 empty bands, spin-polarised): 77 s on 16 vCPUs (Intel Xeon).", "Together these used 86 vCPU-minutes."]}}